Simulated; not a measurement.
{"formula": "AuTeCl7", "space_group": "P-1", "property": "band gap", "method": {"name": "HSE06, without phonons or spin–orbit coupling, but for the values that name the coupling", "program": "dft", "known_error": ""}, "notes": ["The change that spin–orbit coupling makes to the gap is from HSE06 made self-consistent with it.", "Coordinates of k are in the reciprocal axes of the conventional cell."], "caution": "The crystal's structure or ground state is in some doubt; see the notes after the results.", "structure": {"cell": {"a": 7.486, "b": 7.194, "c": 9.544, "alpha": 76.7, "beta": 89.74, "gamma": 89.27}, "sites": [["Au", "2i", 0.0692, 0.265, 0.4681], ["Te", "2i", 0.3165, 0.7176, 0.2284], ["Cl", "2i", 0.0469, 0.155, 0.7138], ["Cl", "2i", 0.0905, 0.3806, 0.2233], ["Cl", "2i", 0.1921, 0.798, 0.9988], ["Cl", "2i", 0.2296, 0.7902, 0.5516], ["Cl", "2i", 0.3681, 0.3236, 0.4838], ["Cl", "2i", 0.424, 0.4098, 0.8514], ["Cl", "2i", 0.4314, 0.0216, 0.2085]], "relaxed_in": "r²SCAN+rVV10", "starting_structure": "a measured one from the Crystallography Open Database"}, "values": {"band_gap_eV": 2.62, "gap_type": "indirect", "valence_top_at": "zone-boundary point k = (0.5, 0, 0.5)", "conduction_bottom_at": "Γ", "least_direct_gap_eV": 2.86, "least_direct_gap_at": "Γ", "band_gap_with_spin_orbit_eV": 2.65, "least_direct_gap_with_spin_orbit_eV": 2.89}, "ground_state": {"method": "r²SCAN+rVV10", "program": "dft", "energy_above_hull_meV_per_atom": 0, "band_gap_eV": 1.65, "band_gap_with_spin_orbit_eV": 1.66, "magnetic_order": "none"}, "notes_on_the_results": {"notes": ["The remaining notes are on the crystal's structure and ground state.", "The crystal's relaxation moved far from the starting structure.", "Its cell's b ends 7% shorter than in the measured structure from which it began. The calculation leaves out thermal and zero-point expansion."]}, "run_times": {"this_property": ["HSE06 single point with band energies (18 atoms, 24 k-points, bands at 5 k-points): 26 s on 32 vCPUs (AMD EPYC).", "HSE06 single point with band energies (18 atoms, 12 k-points, bands at 2 k-points): 25 s on 16 vCPUs (AMD EPYC).", "HSE06+SOC single point with band energies (18 atoms, 12 k-points, bands at 2 k-points): 84 s on 32 vCPUs (AMD EPYC).", "Together these used 65 vCPU-minutes."]}}